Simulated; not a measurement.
{"formula": "Rb5NpO6", "space_group": "C2/m", "property": "electric field gradients and quadrupole couplings", "method": {"name": "r²SCAN", "program": "dft", "known_error": "In our tests on 74 crystals, 83 quadrupole couplings of various elements lay typically 10% from the measured ones, and within 25% four times in five, though small ones can be far off."}, "notes": ["The gradients are for atoms at rest. Vzz is the tensor's principal value of largest size. A coupling is the size of eQVzz/h, for the isotope's tabulated quadrupole moment Q (Stone, IAEA, INDC(NDS)-0833, 2021). A site's number counts its element's sites in the structure's order. The gradients are calculated with harder PAW data than usual, which can change the gradients at elements other than Np by about a tenth.", "Spin–orbit coupling is left out, which can move the gradients at and beside Np. In our tests it moved some heavy elements' by next to nothing, and Bi's in Bi₂Se₃ by over half.", "The remaining notes are on the crystal's structure and ground state.", "Where empty 5f levels set the gap, that in r²SCAN can be far narrower than a hybrid functional's, and we haven't tested it against measurement.", "With spin–orbit coupling a gap in r²SCAN is usually too narrow, so it needn't be nearer the real one than the gap without."], "values": {"sites": {"Rb1": {"Vzz_1e21_V_per_m2": -16.1, "asymmetry": 0.43, "isotope": "87Rb", "quadrupole_coupling_size_MHz": 51.9, "highest_NQR_line_MHz": 26.7}, "Rb2": {"Vzz_1e21_V_per_m2": -8.63, "asymmetry": 0.45, "isotope": "87Rb", "quadrupole_coupling_size_MHz": 27.9, "highest_NQR_line_MHz": 14.4}, "Rb3": {"Vzz_1e21_V_per_m2": 9.83, "asymmetry": 0.01, "isotope": "87Rb", "quadrupole_coupling_size_MHz": 31.7, "highest_NQR_line_MHz": 15.9}, "Np": {"Vzz_1e21_V_per_m2": -5.97, "asymmetry": 0.29, "Vzz_axis": "at 65° to its shortest bond (to O)"}, "O1": {"Vzz_1e21_V_per_m2": 3.65, "asymmetry": 0.1, "isotope": "17O", "quadrupole_coupling_size_MHz": 2.26, "highest_NQR_line_MHz": 0.676}, "O2": {"Vzz_1e21_V_per_m2": 3.68, "asymmetry": 0.06, "isotope": "17O", "quadrupole_coupling_size_MHz": 2.28, "highest_NQR_line_MHz": 0.683}}}, "structure": {"cell": {"a": 6.809, "b": 11.644, "c": 6.607, "beta": 110.34}, "sites": [["Rb", "2a", 0, 0, 0], ["Rb", "4g", 0, 0.3308, 0], ["Rb", "4h", 0, 0.1658, 0.5], ["Np", "2d", 0, 0.5, 0.5], ["O", "4i", 0.3216, 0, 0.6905], ["O", "8j", 0.1862, 0.3769, 0.6924]], "relaxed_in": "r²SCAN", "starting_structure": "a calculated one from the Alexandria database"}, "ground_state": {"method": "r²SCAN", "program": "dft", "energy_above_hull_meV_per_atom": 0, "magnetic_order": "none"}, "run_times": {"this_property": ["r²SCAN single point with electric field gradients (12 atoms, 180 k-points, 800 eV cutoff): 26 s on 4 vCPUs (AMD EPYC)."]}}